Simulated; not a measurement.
{"title": "Co-reactant's ligand exchange, on AlN(10-10), with one NH₂ on each top Al and one H on each top N: first AlCl₃ monomer binds at N–H and loses Cl as HCl; and in this step N₂H₄ replaces the grafted group's Cl with NHNH₂, releasing HCl", "sort": "co-reactant's ligand exchange", "process": "Steps of this sort occur in a co-reactant's half-cycle of atomic layer deposition. These molecules and this surface are one of many combinations that were calculated for comparison, and need not be a working process.", "equation": "N–AlCl₂* + N₂H₄ → N–AlCl(NHNH₂)* + HCl", "notation": "A star marks what is bound to the surface. The atoms before a grafted atom count the surface's hydrogens that its ligands have taken, and it may be bonded to more.", "surface": "AlN(10-10), with one NH₂ on each top Al and one H on each top N, carrying the product of N–H* + AlCl₃ → N–AlCl₂* + HCl. Its Al atom is bonded to one N and two NH₂ of the face's own", "molecules": ["AlCl₃, aluminium trichloride", "N₂H₄, hydrazine", "HCl, hydrogen chloride"], "series": [{"series": "on several surfaces: first AlCl₃ monomer binds at X–H and loses Cl as HCl; and in this step N₂H₄ replaces the grafted group's Cl with NHNH₂, releasing HCl", "what_changes": "the surface", "here": "AlN(10-10), with one NH₂ on each top Al and one H on each top N"}, {"series": "on AlN(10-10), with one NH₂ on each top Al and one H on each top N: first AlL₃ binds at N–H and loses L as HL; and in this step N₂H₄ replaces the grafted group's L with NHNH₂, releasing HL", "what_changes": "the ligand L", "here": "Cl"}, {"series": "on AlN(10-10), with one NH₂ on each top Al and one H on each top N: first AlCl₃ monomer binds at N–H and loses Cl as HCl; and in this step HY replaces the grafted group's Cl with Y, releasing HCl", "what_changes": "the molecule HY", "here": "N₂H₄"}], "method": {"slab": "The slab was cut from the bulk crystal, with 4 bilayers and the same ending on its back. That and the lowest 2 bilayers are held. The best arrangements from annealing with the learned potential PET-MAD-S were at most 0.01 eV lower in DFT. The cell has r²SCAN+rVV10's own lattice constants. For this record DFT relaxed all but the 72 held atoms of the slab's 146 (Al₄₉N₆₀H₃₅Cl₂), in a periodic cell of 10.56 by 9.95 Å at 118° (0.93 nm²) that is 30 Å high.", "dft": "Plane-wave PAW DFT in our DFT code, with a cutoff of 510 eV (around which the plane waves fade out), the Γ point alone, Gaussian smearing of 0.01 eV and a dipole correction. Each gas is one molecule in a box, at the same cutoff. Structures were converged on r²SCAN+rVV10's own forces, to 0.03 eV/Å unless a doubt says otherwise, by our optimiser, in which a learned potential only chooses the next point. Each energy is then a single point with a search for lower electronic states, magnetic ones included. The values in HSE06-D3(BJ), rev-vdW-DF2, RPBE and ωB97M-V are such single points on r²SCAN+rVV10's structures, and not those methods' own minima or saddles. RPBE has no dispersion term, so can put a state that dispersion binds, as it does a large adsorbed molecule, far too high.", "search": "Paths were searched with the potential PET-MAD (PET-MAD-S 1.6, learned from r²SCAN without spin), with D3(BJ) added. From 6 choices of reacting atoms it relaxed 211 poses with the bonds half made, tried to climb from 32 of them to saddles, and drove the bonds from 20 other starts, and found 45 paths, repeats included. The choices were of these sorts: at the grafted Al, with the molecule's hydrogen going straight to the Cl; at the grafted Al, with the proton brought to an NH₂ bonded to one Al. A second learned potential made 151 further searches for saddles and relaxed 200 poses of the adsorbed gas. 9 of the lowest paths were then tried in DFT. The record gives one that runs downhill from the gas if there is one, and otherwise the lowest, preferring those without side reactions. Each saddle has a negative curvature in DFT, and was followed down on both sides. A lower path, or another reaction altogether, may exist. Any barrier between the gas and the path's start wasn't searched for in DFT.", "zero_point_terms": "They are harmonic, from the vibrations of 20 atoms at and around the reacting bonds, with all the others held. Each is for r²SCAN+rVV10's own states, and needn't suit a method whose value is between others.", "warnings": "The optimiser's points go through the program's interface for dynamics, which can warn of a trajectory's energy whenever the search jumps to an unrelated structure. A real change of electronic state at a given structure shows against its single point, and is then listed as a doubt."}, "known_errors": ["This sort of step missed our check against measurements. Against 4 measured apparent activation energies, of silanes with silica's OH and of water with Al–CH₃, with zero-point terms added, r²SCAN+rVV10 was off by 0.27 eV on average (31% of their mean size), and too low in 2. On the same structures the error was 0.26 eV (30%) in HSE06-D3(BJ), 0.28 eV (33%) in rev-vdW-DF2, 0.48 eV (56%) in RPBE. Of 5 differences over 0.3 eV between those cases, r²SCAN+rVV10 had the right sign in 3, and was off by 0.45 eV (55%) on average. One reference was measured in supercritical CO₂, and one is our slope through two measured rates. No barrier of a metal precursor, or on a nitride, was checked. As a rough test of energies, one molecule's ligand exchanges in r²SCAN+rVV10 released this share of a whole cycle's measured heat, which includes the film's condensation: 72% for Al₂O₃.", "In 97 random steps of this kind, searched with one potential, a second search with twice the tries found a path more than 0.1 eV lower, or one with no barrier, in 16, where barriers averaged 0.9 eV. Three slower ones hadn't ended, and neither search can find a mechanism that wasn't among its routes.", "On our structures, mostly of non-metals, VASP's single points repeated 133 of r²SCAN+rVV10's barriers to 0.008 eV on average (1% of their mean size), and 159 reaction energies to 0.012 eV (1%). A finer k-mesh moved such values by under 0.01 eV on average (under 1%), and by 0.17 eV at most.", "Energies are electronic ones, extrapolated to no smearing, with no zero-point, thermal or entropy terms and no spin–orbit coupling. They hold for this slab and coverage, and the slab's size wasn't varied for this case."], "doubts": ["Some of these results are doubtful; see the notes after them."], "reacting_bonds": {"site_and_mechanism": "at the grafted Al, with the proton brought to an NH₂ bonded to one Al (as the search began, since a pair that it drew together doesn't meet on the path)", "bonds_to_form": ["Al144–N147"], "bonds_to_break": ["N147–H149", "Al144–Cl145"], "pairs_that_the_search_drew_together": ["H149–Cl145", "H149–N100"]}, "outcome": "Two saddles were found on the path. The path's largest rise is from the adsorbed complex to the products apart.", "values": [{"quantity": "barrier", "definition": "The energy of saddle 1 less that of the adsorbed complex. It's the path's largest rise from a minimum to a later saddle. The path itself starts 0.82 eV above the latter, and no barrier between those two was calculated. In RPBE and ωB97M-V, another of the path's saddles or minima gives a larger value, which is the one given.", "eV": {"r²SCAN+rVV10": 0.87, "HSE06-D3(BJ)": 0.95, "rev-vdW-DF2": 0.84, "RPBE": 1.0, "ωB97M-V": 1.04}, "agreement": "The slab's 4 methods with dispersion span 0.20 eV, or 23% of r²SCAN+rVV10's value.", "zero_point_term_to_add_eV": {"r²SCAN+rVV10": 0.03}}, {"quantity": "saddle's energy from the gas", "definition": "The energy of saddle 1 less that of the reactants apart. It's negative where the saddle lies below the gas's level. In RPBE and ωB97M-V, another of the path's saddles or minima gives a larger value, which is the one given.", "eV": {"r²SCAN+rVV10": 0.19, "HSE06-D3(BJ)": 0.28, "rev-vdW-DF2": 0.22, "RPBE": 1.01, "ωB97M-V": 0.38}, "agreement": "The slab's 4 methods with dispersion agree on the sign, and span 0.19 eV, or 100% of r²SCAN+rVV10's value. RPBE, without dispersion, has the same sign as r²SCAN+rVV10.", "zero_point_term_to_add_eV": {"r²SCAN+rVV10": 0.1}}, {"quantity": "reverse barrier, out of an earlier well", "definition": "The energy of saddle 1 less that of intermediate 1. It's the largest such rise on the way back from the path's end. Intermediate 1 comes before the step's own change is complete, and from the path's end back to it the largest rise is only 0.11 eV in r²SCAN+rVV10.", "eV": {"r²SCAN+rVV10": 0.71, "HSE06-D3(BJ)": 0.71, "rev-vdW-DF2": 0.65, "RPBE": 0.62, "ωB97M-V": 0.68}, "agreement": "The slab's 4 methods with dispersion span 0.06 eV, or 8% of r²SCAN+rVV10's value.", "zero_point_term_to_add_eV": {"r²SCAN+rVV10": 0.01}}, {"quantity": "largest rise", "definition": "Each method's own largest rise from one state to a later one, between the reactants and the products, among the states that it calculated. In r²SCAN+rVV10 it's from the adsorbed complex to the products apart.", "eV": {"r²SCAN+rVV10": 1.96, "HSE06-D3(BJ)": 2.03, "rev-vdW-DF2": 1.85, "RPBE": 1.38, "ωB97M-V": 1.93}, "agreement": "The slab's 4 methods with dispersion span 0.18 eV, or 9% of r²SCAN+rVV10's value.", "zero_point_term_to_add_eV": {"r²SCAN+rVV10": -0.2}}, {"quantity": "adsorption energy", "definition": "The energy of the adsorbed complex less that of the reactants apart. It's negative where the gas binds, before it reacts. Only places near the reacting sites were searched.", "eV": {"r²SCAN+rVV10": -0.68, "HSE06-D3(BJ)": -0.68, "rev-vdW-DF2": -0.62, "RPBE": 0.01, "ωB97M-V": -0.65}, "agreement": "The slab's 4 methods with dispersion agree on the sign, and span 0.06 eV, or 9% of r²SCAN+rVV10's value.", "zero_point_term_to_add_eV": {"r²SCAN+rVV10": 0.07}}, {"quantity": "reaction energy", "definition": "The energy of the products apart less that of the reactants apart. It's negative where the step releases energy. The surface after was relaxed from this path's end, and may not be in its lowest form.", "eV": {"r²SCAN+rVV10": 1.28, "HSE06-D3(BJ)": 1.36, "rev-vdW-DF2": 1.24, "RPBE": 1.38}, "zero_point_term_to_add_eV": {"r²SCAN+rVV10": -0.13}}, {"quantity": "reaction energy to the lowest product found", "definition": "The same equation's energy, to the lowest product of a separate search over sites and conformers, which a learned potential proposed and DFT relaxed. No path to that product was calculated. This case's series take this value. Its route or site, before it relaxed: at the grafted Al, with the proton brought to an NH₂ bonded to one Al. In it N100 is bonded to H101, H102 and Al86; Al144 is bonded to N147, N93, N106, N103 and Cl146; N147 is bonded to H150, N148 and Al144.", "eV": {"r²SCAN+rVV10": 0.92, "HSE06-D3(BJ)": 0.99, "rev-vdW-DF2": 0.86, "RPBE": 1.03, "ωB97M-V": 0.94}, "agreement": "The slab's 4 methods with dispersion agree on the sign, and span 0.13 eV, or 14% of r²SCAN+rVV10's value. RPBE, without dispersion, has the same sign as r²SCAN+rVV10."}, {"quantity": "reaction energy before anything leaves", "definition": "The energy of the path's end less that of the reactants apart. At the path's end the acid is a salt, with its proton on N100, 2.8 Å from the halide.", "eV": {"r²SCAN+rVV10": 0.01, "HSE06-D3(BJ)": 0.06, "rev-vdW-DF2": 0.07, "RPBE": 0.92, "ωB97M-V": 0.18}, "agreement": "The slab's 4 methods with dispersion agree on the sign, and span 0.17 eV.", "zero_point_term_to_add_eV": {"r²SCAN+rVV10": 0.06}}, {"quantity": "desorption energy of what leaves", "definition": "The energy of the products apart less that of the path's end. It includes the surface's relaxation afterwards, and no barrier to it was searched for. At the path's end the acid is a salt, with its proton on N100, 2.8 Å from the halide.", "eV": {"HSE06-D3(BJ)": 1.3, "rev-vdW-DF2": 1.16, "RPBE": 0.46, "ωB97M-V": 1.09}, "zero_point_term_to_add_eV": {"r²SCAN+rVV10": -0.19}}], "rate_constants": {"about": "log₁₀ of rates in s⁻¹ over one saddle at one site, by harmonic transition-state theory. Each takes its method's energies, and r²SCAN+rVV10's quantum vibrations of the atoms that the zero-point terms cover, with those under 50 cm⁻¹ raised to that. The spread is that of the methods with dispersion. It isn't the whole error, since tunnelling, other paths, anharmonic motion and the other atoms' entropy are left out. None is given where a barrier is too low for the theory, or from a molecule that the method binds by under 3kT. They haven't been checked against measurements, and aren't rates of growth or etching.", "tables": [{"of": "From the gas over saddle 1. It's for a free site and an ideal gas at 1 Torr, and holds while adsorbed molecules mostly desorb again. None is given where they would mostly fill the site. In RPBE and ωB97M-V another saddle or minimum gives a larger rise, so there the step is probably slower. The products lie above this saddle, so the whole step can be far slower.", "rates": [{"celsius": 100, "log10_per_second": {"r²SCAN+rVV10": -3.2, "HSE06-D3(BJ)": -4.3, "rev-vdW-DF2": -3.6, "RPBE": -12.5, "ωB97M-V": -4.1}, "spread_in_decades": 1.1}, {"celsius": 200, "log10_per_second": {"r²SCAN+rVV10": -2.4, "HSE06-D3(BJ)": -3.3, "rev-vdW-DF2": -2.7, "RPBE": -9.7, "ωB97M-V": -3.1}, "spread_in_decades": 0.9}, {"celsius": 300, "log10_per_second": {"r²SCAN+rVV10": -1.9, "HSE06-D3(BJ)": -2.6, "rev-vdW-DF2": -2.1, "RPBE": -7.9, "ωB97M-V": -2.4}, "spread_in_decades": 0.7}, {"celsius": 400, "log10_per_second": {"r²SCAN+rVV10": -1.5, "HSE06-D3(BJ)": -2.1, "rev-vdW-DF2": -1.7, "RPBE": -6.6, "ωB97M-V": -1.9}, "spread_in_decades": 0.6}]}, {"of": "From the adsorbed complex over saddle 1. The molecule can desorb instead, so this doesn't rank gases by how readily they react. In RPBE and ωB97M-V another saddle or minimum gives a larger rise, so there the step is probably slower. The products lie above this saddle, so the whole step can be far slower.", "rates": [{"celsius": 100, "log10_per_second": {"r²SCAN+rVV10": -0.4, "HSE06-D3(BJ)": -1.4, "rev-vdW-DF2": 0.1, "RPBE": null, "ωB97M-V": -0.9}, "spread_in_decades": 1.5}, {"celsius": 200, "log10_per_second": {"r²SCAN+rVV10": 2.2, "HSE06-D3(BJ)": 1.3, "rev-vdW-DF2": 2.5, "RPBE": null, "ωB97M-V": 1.7}, "spread_in_decades": 1.2}, {"celsius": 300, "log10_per_second": {"r²SCAN+rVV10": 3.8, "HSE06-D3(BJ)": 3.1, "rev-vdW-DF2": 4.1, "RPBE": null, "ωB97M-V": 3.5}, "spread_in_decades": 1.0}, {"celsius": 400, "log10_per_second": {"r²SCAN+rVV10": 4.9, "HSE06-D3(BJ)": 4.3, "rev-vdW-DF2": 5.2, "RPBE": null, "ωB97M-V": 4.7}, "spread_in_decades": 0.9}]}, {"of": "Backwards from intermediate 1 over saddle 1.", "rates": [{"celsius": 100, "log10_per_second": {"r²SCAN+rVV10": 2.5, "HSE06-D3(BJ)": 2.5, "rev-vdW-DF2": 3.4, "RPBE": 3.8, "ωB97M-V": 3.0}, "spread_in_decades": 0.9}, {"celsius": 200, "log10_per_second": {"r²SCAN+rVV10": 4.6, "HSE06-D3(BJ)": 4.6, "rev-vdW-DF2": 5.3, "RPBE": 5.6, "ωB97M-V": 5.0}, "spread_in_decades": 0.7}, {"celsius": 300, "log10_per_second": {"r²SCAN+rVV10": 6.0, "HSE06-D3(BJ)": 6.0, "rev-vdW-DF2": 6.5, "RPBE": 6.8, "ωB97M-V": 6.3}, "spread_in_decades": 0.5}, {"celsius": 400, "log10_per_second": {"r²SCAN+rVV10": 7.0, "HSE06-D3(BJ)": 7.0, "rev-vdW-DF2": 7.4, "RPBE": 7.6, "ωB97M-V": 7.2}, "spread_in_decades": 0.4}]}]}, "states": {"about": "All of these are r²SCAN+rVV10's, unless a key names another method. An atom's number is its place in the cell, and a bonded neighbour is any atom within about 1.3 times the sum of the covalent radii, which at a saddle can be a mere contact. Energies count from the surface before the step, with any arriving gas far away. An imaginary wavenumber is from DFT's curvature along a direction that the optimiser's model gave, so its size is a lower limit. Stiff vibrations are the harmonic ones above 1300 cm⁻¹, of the atoms around the reacting bonds alone. A slab's gap and edges are those of the whole thin slab at its k-points, surface states and underside included, so they aren't the material's own. Where a molecule has no bound empty level, its LUMO is a state of its box. The dipole is the whole cell's, and is positive where its positive end is on top.", "in_order": [{"state": "the surface before the step", "is": "a minimum", "lengths_Å": {"Al144–Cl145": 2.21}, "bonded_neighbours_Å": {"N100": "H102 1.01, H101 1.01, Al86 1.81", "Al144": "N93 1.93, N106 2.04, N103 2.14, Cl145 2.21, Cl146 2.21", "Cl145": "Al144 2.21"}, "bader_charges_e": {"N100": -1.57, "Al144": 2.5, "Cl145": -0.83}, "gap_eV": {"r²SCAN+rVV10": 4.02, "HSE06-D3(BJ)": 4.78}, "band_edges_from_the_vacuum_eV": {"r²SCAN+rVV10": {"highest_filled": -6.17, "lowest_empty": -2.15}, "HSE06-D3(BJ)": {"highest_filled": -6.84, "lowest_empty": -2.06}}, "dipole_e_Å": -0.55}, {"state": "the arriving gas", "is": "a molecule of N₂H₄", "lengths_Å": {"N147–H149": 1.02}, "stiff_vibrations_per_cm": [1305, 1338, 1673, 1686, 3441, 3453, 3547, 3556], "bonded_neighbours_Å": {"N147": "H150 1.01, H149 1.02, N148 1.43", "H149": "N147 1.02"}, "bader_charges_e": {"N147": -0.69, "H149": 0.33}, "homo_lumo_gap_eV": {"r²SCAN+rVV10": 5.77, "HSE06-D3(BJ)": 6.32}}, {"state": "the adsorbed complex", "is": "a minimum off the path, the lowest that was found with the gas whole, which may lie at another site", "energy_eV": -0.68, "lengths_Å": {"N147–H149": 1.02, "N147–H117": 2.01, "N148–H104": 2.2}, "bonded_neighbours_Å": {"H104": "N103 1.02", "H117": "N94 1.04", "N147": "H150 1.02, H149 1.02, N148 1.43", "N148": "H152 1.02, H151 1.02, N147 1.43", "H149": "N147 1.02"}, "bader_charges_e": {"H104": 0.42, "H117": 0.43, "N147": -0.72, "N148": -0.7, "H149": 0.35, "sum over the atoms from the gas": 0.03}, "gap_eV": {"r²SCAN+rVV10": 4.2, "HSE06-D3(BJ)": 4.96}, "dipole_e_Å": -0.27}, {"state": "the path's start", "is": "a minimum", "energy_eV": 0.14, "lengths_Å": {"Al144–N147": 2.16, "N147–H149": 1.02, "Al144–Cl145": 2.42, "H149–Cl145": 2.48, "H149–N100": 3.8}}, {"state": "saddle 1", "is": "a saddle", "energy_eV": 0.19, "lengths_Å": {"Al144–N147": 2.09, "N147–H149": 1.02, "Al144–Cl145": 2.88, "H149–Cl145": 2.31, "H149–N100": 3.59}, "angles_deg": {"H149–N147–Al144": 110, "Cl145–Al144–N147": 66}, "imaginary_wavenumber_per_cm": 78, "bonded_neighbours_Å": {"N100": "H102 1.01, H101 1.01, Al86 1.82", "Al144": "N93 2.00, N106 2.01, N103 2.06, N147 2.09, Cl146 2.34", "Cl145": "none", "N147": "H150 1.02, H149 1.02, N148 1.46, Al144 2.09", "H149": "N147 1.02"}, "bader_charges_e": {"N100": -1.56, "Al144": 2.5, "Cl145": -0.79, "N147": -0.89, "H149": 0.41}, "gap_eV": {"r²SCAN+rVV10": 4.1, "HSE06-D3(BJ)": 4.88}, "dipole_e_Å": -0.25}, {"state": "intermediate 1", "is": "a minimum", "energy_eV": -0.52, "lengths_Å": {"Al144–N147": 2.0, "N147–H149": 1.04, "Al144–Cl145": 4.56, "H149–Cl145": 2.06, "H149–N100": 2.73}, "bonded_neighbours_Å": {"N100": "H101 1.02, H102 1.02, Al86 1.83", "Al144": "N93 1.93, N147 2.00, N106 2.03, N103 2.09, Cl146 2.20", "Cl145": "none", "N147": "H150 1.02, H149 1.04, N148 1.45, Al144 2.00", "H149": "N147 1.04"}, "bader_charges_e": {"N100": -1.56, "Al144": 2.51, "Cl145": -0.76, "N147": -0.97, "H149": 0.45}, "gap_eV": {"r²SCAN+rVV10": 3.82, "HSE06-D3(BJ)": 4.57}, "dipole_e_Å": -0.63}, {"state": "saddle 2", "is": "a saddle", "energy_eV": 0.12, "lengths_Å": {"Al144–N147": 1.9, "N147–H149": 1.4, "Al144–Cl145": 5.04, "H149–Cl145": 2.99}, "angles_deg": {"H149–N147–Al144": 110, "Cl145–Al144–N147": 28}, "imaginary_wavenumber_per_cm": 926, "bonded_neighbours_Å": {"Al144": "N147 1.90, N93 1.95, N106 2.08, N103 2.12, Cl146 2.22", "Cl145": "none", "N147": "H150 1.02, N148 1.45, Al144 1.90", "H149": "N100 1.27"}, "bader_charges_e": {"N100": -1.47, "Al144": 2.5, "Cl145": -0.77, "N147": -1.06, "H149": 0.5}, "gap_eV": {"r²SCAN+rVV10": 3.52, "HSE06-D3(BJ)": 4.33}, "dipole_e_Å": -0.86}, {"state": "the path's end", "is": "a minimum", "energy_eV": 0.01, "lengths_Å": {"Al144–N147": 1.85, "N147–H149": 1.93, "Al144–Cl145": 4.93, "H149–Cl145": 2.77, "H149–N100": 1.05}, "bonded_neighbours_Å": {"N100": "H101 1.02, H102 1.05, H149 1.05, Al86 1.93", "Al144": "N147 1.85, N93 1.96, N106 2.09, N103 2.15, Cl146 2.23", "Cl145": "none", "N147": "H150 1.02, N148 1.44, Al144 1.85", "H149": "N100 1.05"}, "bader_charges_e": {"N100": -1.42, "Al144": 2.5, "Cl145": -0.78, "N147": -1.1, "H149": 0.48}, "gap_eV": {"r²SCAN+rVV10": 2.94, "HSE06-D3(BJ)": 3.74}, "dipole_e_Å": -0.92}, {"state": "the surface after the step", "is": "a minimum", "lengths_Å": {"Al144–N147": 1.84}, "bonded_neighbours_Å": {"N100": "H102 1.01, H101 1.02, Al86 1.83", "Al144": "N147 1.84, N93 1.95, N106 2.10, N103 2.13, Cl146 2.25", "N147": "H150 1.01, N148 1.45, Al144 1.84"}, "bader_charges_e": {"N100": -1.52, "Al144": 2.51, "N147": -1.15}, "gap_eV": {"r²SCAN+rVV10": 3.42, "HSE06-D3(BJ)": 4.23}, "band_edges_from_the_vacuum_eV": {"r²SCAN+rVV10": {"highest_filled": -5.56, "lowest_empty": -2.14}, "HSE06-D3(BJ)": {"highest_filled": -6.27, "lowest_empty": -2.04}}, "dipole_e_Å": -0.54}, {"state": "the leaving gas", "is": "a molecule of HCl", "lengths_Å": {"H149–Cl145": 1.28}, "stiff_vibrations_per_cm": [2969], "bonded_neighbours_Å": {"Cl145": "H149 1.28", "H149": "Cl145 1.28"}, "bader_charges_e": {"Cl145": -0.29, "H149": 0.29}, "homo_lumo_gap_eV": {"r²SCAN+rVV10": 7.77, "HSE06-D3(BJ)": 8.29}}]}, "structures": {"about": "Positions in Å of the reacting groups and the atoms that hold them, with the vacuum along +z. The slab is periodic in its plane, so two bonded atoms may be printed a cell apart. The minima and saddles are r²SCAN+rVV10's.", "the path's start": "Al86 0.19 2.96 17.53; N93 4.36 1.73 17.56; N100 0.37 2.93 19.34; H101 -0.41 3.33 19.86; H102 0.75 2.18 19.89; N103 5.24 0.06 19.45; N106 3.32 3.68 19.33; Al144 4.26 1.91 19.58; Cl145 2.33 0.66 20.33; Cl146 6.38 2.81 20.33; N147 4.06 2.29 21.69; N148 4.58 1.29 22.62; H149 3.08 2.39 21.94; H150 4.53 3.16 21.94; H151 5.56 1.19 22.34; H152 4.13 0.43 22.33", "saddle 1": "Al86 0.19 2.96 17.53; N93 4.36 1.73 17.55; N100 0.38 2.95 19.34; H101 -0.38 3.37 19.86; H102 0.71 2.15 19.88; N103 5.12 0.04 19.45; N106 3.28 3.65 19.32; Al144 4.28 1.92 19.54; Cl145 1.97 0.48 20.48; Cl146 6.31 2.77 20.35; N147 3.92 2.13 21.58; N148 4.42 1.12 22.51; H149 2.92 2.16 21.75; H150 4.32 3.01 21.90; H151 5.40 0.99 22.24; H152 3.94 0.27 22.23", "saddle 2": "Al86 0.20 2.90 17.54; N93 4.37 1.72 17.49; N100 0.50 2.46 19.37; H101 0.30 3.26 19.97; H102 -0.21 1.77 19.66; N103 5.15 -0.01 19.36; N106 3.40 3.80 19.22; Al144 4.21 1.89 19.43; Cl145 -0.10 -0.51 20.47; Cl146 5.73 2.62 20.87; N147 2.70 1.55 20.53; N148 2.68 0.48 21.50; H149 1.53 1.93 19.89; H150 2.75 2.38 21.13; H151 3.55 -0.05 21.45; H152 1.88 -0.12 21.30", "the path's end": "Al86 0.19 2.92 17.48; N93 4.38 1.71 17.50; N100 0.30 2.55 19.37; H101 0.28 3.40 19.94; H102 -0.60 2.06 19.57; N103 5.20 -0.05 19.35; N106 3.37 3.76 19.24; Al144 4.20 1.86 19.45; Cl145 -0.02 -0.50 20.41; Cl146 5.80 2.60 20.82; N147 2.76 1.40 20.52; N148 2.81 0.36 21.52; H149 1.08 1.95 19.76; H150 2.60 2.24 21.08; H151 3.71 -0.09 21.54; H152 2.06 -0.30 21.34"}, "notes_on_the_results": {"doubts": ["The path's start lies 0.82 eV above the adsorbed complex. No path up to it was converged, so a higher saddle may lie there. Or a much easier way may start from that complex."]}, "run_times": ["search for the lowest product with the learned potential PET-MAD and D3(BJ), 2 runs (148 to 152 atoms): 667 to 744 s each on 16 vCPUs (AMD EPYC).", "first guesses at the step's saddles with the learned potential PET-MAD and D3(BJ), 2 runs (148 to 152 atoms): 509 to 669 s each on 16 vCPUs (AMD EPYC).", "relaxations with a learned potential, and not DFT, 3 runs (146 to 152 atoms): 32 to 51 s each on one shared H100.", "checks of the proposed structures with the learned potential PET-MAD and D3(BJ), 3 runs (148 to 152 atoms): 25 to 432 s each on 8 vCPUs (AMD EPYC).", "r²SCAN+rVV10 relaxation in our DFT code, with the learned potential PET-MAD choosing the steps, 14 runs (144 to 152 atoms): 28 to 182 s each on 16 vCPUs (AMD EPYC, Intel Xeon).", "r²SCAN+rVV10 single point in our DFT code, with a search for lower electronic states, 19 runs (144 to 152 atoms): 31 to 93 s each on 16 vCPUs (AMD EPYC, Intel Xeon, Intel Xeon 6975P-C).", "r²SCAN+rVV10 relaxation of a molecule in our DFT code, with the learned potential PET-MAD choosing the steps, 3 runs (2 to 6 atoms): 12 to 19 s each on 8 vCPUs (AMD EPYC, Intel Xeon).", "r²SCAN+rVV10 single point of a molecule in our DFT code, with a search for lower electronic states, 3 runs (2 to 6 atoms): 12 to 19 s each on 8 vCPUs (AMD EPYC, Intel Xeon).", "search for the step's paths with the learned potential PET-MAD and D3(BJ) (152 atoms): 6,585 s on 16 vCPUs (AMD EPYC).", "searches for saddles and their ends with a learned potential, and not DFT, 3 runs (152 atoms): 29 to 941 s each on one shared H100.", "turning groups about their bonds, with no energies: 3 s on 4 vCPUs (AMD EPYC).", "r²SCAN+rVV10 search for saddles and their ends in our DFT code, with the learned potential PET-MAD choosing the steps (152 atoms): 1,286 s on 16 vCPUs (Intel Xeon).", "rev-vdW-DF2 single point in our DFT code, with a search for lower electronic states, 3 runs (146 to 152 atoms): 35 to 42 s each on 16 vCPUs (AMD EPYC).", "RPBE single point in our DFT code, with a search for lower electronic states, 3 runs (146 to 152 atoms): 16 to 24 s each on 16 vCPUs (AMD EPYC).", "HSE06-D3(BJ) single point in our DFT code, with a search for lower electronic states, 2 runs (150 to 152 atoms): 13 s each on one H100.", "ωB97M-V single point in our DFT code, with a search for lower electronic states, 2 runs (150 to 152 atoms): 24 to 29 s each on one H100.", "rev-vdW-DF2 single point of a molecule in our DFT code, with a search for lower electronic states, 2 runs (2 to 6 atoms): 9 to 32 s each on 8 vCPUs (AMD EPYC, Intel Xeon).", "RPBE single point of a molecule in our DFT code, with a search for lower electronic states, 2 runs (2 to 6 atoms): 5 to 18 s each on 8 vCPUs (AMD EPYC, Intel Xeon).", "HSE06-D3(BJ) single point of a molecule in our DFT code, with a search for lower electronic states, 2 runs (2 to 6 atoms): 11 to 32 s each on 8 vCPUs (AMD EPYC, Intel Xeon).", "ωB97M-V single point of a molecule in our DFT code, with a search for lower electronic states, 2 runs (2 to 6 atoms): 32 to 95 s each on 8 vCPUs (AMD EPYC, Intel Xeon).", "HSE06-D3(BJ) single point in our DFT code, with a search for lower electronic states (146 atoms): 18 s on one H200.", "ωB97M-V single point in our DFT code, with a search for lower electronic states (146 atoms): 21 s on one H200.", "rev-vdW-DF2 single points on 5 structures in our DFT code, with a search for lower electronic states (152 atoms): 256 s on 16 vCPUs (AMD EPYC).", "RPBE single points on 5 structures in our DFT code, with a search for lower electronic states (152 atoms): 104 s on 16 vCPUs (AMD EPYC).", "HSE06-D3(BJ) single points on 5 structures in our DFT code, with a search for lower electronic states (152 atoms): 114 s on one H100.", "ωB97M-V single points on 5 structures in our DFT code, with a search for lower electronic states (152 atoms): 118 s on one H100.", "r²SCAN+rVV10 force constants by finite differences in our DFT code, 7 runs (146 to 152 atoms): 496 to 2,116 s each on 16 vCPUs (AMD EPYC, Intel Xeon).", "r²SCAN+rVV10 force constants by finite differences in our DFT code, 2 runs (2 to 6 atoms): 61 to 69 s each on 8 vCPUs (AMD EPYC, Intel Xeon)."]}